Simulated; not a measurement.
{"formula": "NiTi2O5", "space_group": "Cmcm", "property": "thermal expansion", "method": {"name": "the quasi-harmonic approximation to first order (Grüneisen's relation), by finite displacements in r²SCAN+U", "program": "The DFT code for the forces and stresses, with our own scripts for the phonons and their sums", "known_error": "In our test of r²SCAN on 31 insulators without moments, mostly simple and all bonded in three dimensions, the mean coefficient near 300 K was typically 9% from the measured one, and nine in ten were within 20%, while the seven whose axes were compared, all uniaxial, were typically 1 × 10⁻⁶/K off along an axis and 4 at worst, which a crystal that expands more may exceed."}, "notes": ["The phonons are frozen waves at 3 special wavevectors, in supercells of up to 32 atoms, with the crystal pulled and pushed by up to 0.8%.", "The modes and the stiffness are kept as at 0 K, so above 300 K a real crystal's coefficient usually rises further than these do.", "The full quasi-harmonic approximation, which lets the crystal soften as it swells and here, as a simplification, takes each frequency as a straight line in the strain, tends to overshoot in insulators.", "The listed modes are at the volume of 0 K, and their Grüneisen parameters are for pressure from all sides. A single mode's is less sure than a group's, above all at a low frequency.", "Left out are defects, melting and other changes of phase, and any anharmonicity beyond the modes' shift with strain.", "The spins are held in their order of 0 K at every temperature, so the change of volume as that order is lost, as in Invar, is left out too, as is their heat capacity.", "Heat's excitation of an ion's low-lying d or f levels isn't calculated, so where such levels are unequally filled the axes can be far off.", "A mean coefficient is over the directions, and at one temperature unless a range is named. The bulk moduli are Reuss's bound. Those at 0 and 300 K are the static lattice's at those temperatures' volumes, so they have only the softening that comes from swelling. The modes are grouped by frequency, and their Grüneisen parameters are weighted by heat capacity. Those, the thermal pressures and any compliances are at the volume of 0 K with zero-point motion, and the mean coefficient is the thermal pressure over three times the modulus there.", "Wavevectors q are in the reciprocal axes of the conventional cell. After ≡ comes the shortest equivalent one.", "The remaining notes are on the crystal's structure and ground state.", "In our tests on oxides of divalent Mn or Ni, the gap in r²SCAN with a U was mostly too narrow, by up to 1.8 eV.", "r²SCAN+U can choose the wrong magnetic order, or give one to a crystal that really has none."], "caution": "Some of these results are doubtful; see the notes after them.", "structure": {"cell": {"a": 3.788, "b": 9.613, "c": 9.963}, "sites": [["Ni", "4c", 0, 0.1941, 0.25], ["Ti", "8f", 0, 0.1354, 0.5678], ["O", "4c", 0, 0.7758, 0.25], ["O", "8f", 0, 0.0467, 0.1128], ["O", "8f", 0, 0.3153, 0.0624]], "relaxed_in": "r²SCAN+U (U = 2.4 eV on Ni and 1.4 eV on Ti)", "starting_structure": "a calculated one from the Open Quantum Materials Database"}, "values": {"mean_linear_expansion_at_300_K_1e-6_per_K": 6.8, "expansion_by_axis_at_300_K_1e-6_per_K": {"a": 3.2, "b": 8.6, "c": 8.6}, "thermal_pressure_by_axis_at_300_K_MPa_per_K": {"a": 3.4, "b": 3.8, "c": 3.6}, "compliances_at_0_K_per_TPa": {"S11": 4.18, "S22": 5.01, "S33": 4.44, "S12": -1.91, "S13": -1.01, "S23": -1.1}, "mean_linear_expansion_by_temperature_1e-6_per_K": {"100 K": null, "200 K": 5.2, "300 K": 6.8, "400 K": 7.6, "500 K": 8.1, "700 K": 8.5, "1000 K": 8.8, "1300 K": 8.9}, "mean_linear_expansion_from_300_to_1000_K_1e-6_per_K": 8.2, "fully_quasi_harmonic_expansion_at_300_K_1e-6_per_K": 7.0, "mean_gruneisen_parameter_at_300_K": 1.33, "mean_frequency_by_third_of_the_modes_cm-1": {"lowest": 174, "middle": 346, "highest": 602}, "gruneisen_parameter_by_third_of_the_modes": {"lowest": 1.2, "middle": 1.5, "highest": 1.3}, "part_of_mean_expansion_by_third_of_the_modes_1e-6_per_K": {"lowest": 2.5, "middle": 2.8, "highest": 1.5}, "thermal_pressure_at_300_K_MPa_per_K": 3.6, "zero_point_swelling_percent_of_volume": 0.74, "volume_at_300_K_Å3_per_atom": 11.46, "density_at_300_K_g_per_cm3": 4.25, "static_bulk_modulus_GPa": 184, "bulk_modulus_at_0_K_GPa": 179, "bulk_modulus_at_300_K_GPa": 177, "heat_capacity_at_constant_pressure_at_300_K_J_per_K_mol_atoms": 19.0, "specific_heat_at_300_K_J_per_g_K": 0.648, "calculated_wavevectors": [{"at": "q = (0, 0, 1/2)", "percent_of_zone": 25.0, "modes_as_cm-1_and_gruneisen_parameter": [[66, 1.5], [66, 1.5], [68, -0.4], [68, -0.4], [127, 1.5], [127, 1.5], [153, 1.5], [153, 1.5], [187, 0.96], [187, 0.96], [193, 2.56], [193, 2.56], [207, -0.31], [207, -0.31], [233, 1.79], [233, 1.79], [259, 1.68], [259, 1.68], [283, -0.54], [283, -0.54], [306, 1.43], [306, 1.43], [316, 1.94], [316, 1.94], [334, 1.46], [334, 1.46], [378, 1.14], [378, 1.14], [382, 3.78], [382, 3.78], [417, 0.87], [417, 0.87], [459, 1.2], [459, 1.2], [484, 2.52], [484, 2.52], [486, 0.53], [486, 0.53], [571, 1.3], [571, 1.3], [591, 1.74], [591, 1.74], [633, 1.0], [633, 1.0], [748, 1.17], [748, 1.17], [775, 1.2], [775, 1.2]]}, {"at": "q = (1, 0, 1/2) ≡ (0, 1, 1/2)", "percent_of_zone": 25.0, "modes_as_cm-1_and_gruneisen_parameter": [[113, -0.9], [113, -0.9], [140, 0.4], [140, 0.4], [142, 0.7], [142, 0.7], [154, 1.6], [154, 1.6], [167, 2.2], [167, 2.2], [169, 1.9], [169, 1.9], [217, -0.55], [217, -0.55], [219, 2.47], [219, 2.47], [255, 1.66], [255, 1.66], [281, -0.25], [281, -0.25], [302, 1.94], [302, 1.94], [316, 1.75], [316, 1.75], [333, 1.14], [333, 1.14], [375, 1.27], [375, 1.27], [381, 3.8], [381, 3.8], [417, 1.39], [417, 1.39], [440, 1.1], [440, 1.1], [483, 2.54], [483, 2.54], [492, 1.02], [492, 1.02], [551, 1.23], [551, 1.23], [575, 0.94], [575, 0.94], [591, 1.73], [591, 1.73], [765, 1.16], [765, 1.16], [840, 0.95], [840, 0.95]]}, {"at": "q = (1/2, 1/2, 1/2)", "percent_of_zone": 50.0, "modes_as_cm-1_and_gruneisen_parameter": [[125, 0.8], [125, 0.8], [145, 1.7], [145, 1.7], [155, 0.1], [155, 0.1], [178, 2.04], [178, 2.04], [187, 1.56], [187, 1.56], [209, 0.7], [209, 0.7], [255, 1.83], [255, 1.83], [270, 2.15], [270, 2.15], [282, 1.62], [282, 1.62], [296, 1.73], [296, 1.73], [336, 1.46], [336, 1.46], [350, 1.51], [350, 1.51], [357, 1.05], [357, 1.05], [400, 1.19], [400, 1.19], [412, 2.06], [412, 2.06], [429, 1.4], [429, 1.4], [450, 1.26], [450, 1.26], [466, 0.82], [466, 0.82], [488, 1.26], [488, 1.26], [543, 1.39], [543, 1.39], [645, 1.6], [645, 1.6], [724, 1.42], [724, 1.42], [775, 1.17], [775, 1.17], [792, 1.12], [792, 1.12]]}]}, "ground_state": {"method": "r²SCAN+U", "program": "dft", "energy_above_hull_meV_per_atom": 34, "magnetic_order": "antiferromagnetic"}, "notes_on_the_results": {"notes": ["As a check, a set that samples the zone more coarsely (2 special wavevectors, in supercells of up to 32 atoms) gives a mean coefficient of 6.9 × 10⁻⁶/K and a mean Grüneisen parameter of 1.35, both at 300 K. Along an axis the two sets' coefficients differ by up to 0.5 × 10⁻⁶/K. Both sets were chosen by the learned potential PET-OMat, which gives 8.2 × 10⁻⁶/K for the mean coefficient at 300 K, on a structure that the potential relaxed and DFT didn't.", "At 100 K these wavevectors give a mean coefficient of 2.2 × 10⁻⁶/K, which may be far off and isn't counted as a result, since they stand poorly for the lowest modes.", "In the coarser set of wavevectors, the Grüneisen parameters of the groups of modes differ by up to 0.04, and their mean frequencies by up to 1%.", "Modes with a negative Grüneisen parameter cancel 3% of what the rest adds to the mean coefficient. In the coarser set that share is 4%.", "In DFT the crystal has no imaginary mode at the wavevectors that were calculated for these numbers, near the volume that zero-point motion gives it. It is stable throughout the zone in the learned potential PET-OMat, on a structure that the potential relaxed and DFT didn't.", "A separate calculation of its harmonic spectrum, by frozen waves, found no imaginary mode at its own wavevectors."]}, "run_times": {"this_property": ["The learned potential PET-OMat, relaxation, and quasi-harmonic phonons in supercells (16-atom unit cell): 4.1 min on 4 vCPUs (AMD EPYC).", "r²SCAN+U single point, 32 runs (16 atoms, 128 k-points, spin-polarised): 35 to 63 s each on 4 vCPUs (Intel Xeon), summing to 28 min.", "r²SCAN+U single point, 294 runs (32 atoms, spin-polarised): from 42 s (40 k-points) to 2.1 min (60 k-points) on 16 vCPUs (Intel Xeon), summing to 6.1 h.", "Together these used 100 vCPU-hours."]}}